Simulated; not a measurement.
{"formula": "ThO2", "space_group": "Fm-3m", "property": "the elastic constants, and the bulk, shear and Young's moduli", "method": {"name": "small strains, starting from the crystal as relaxed in MS2", "program": "VASP 6.6.1", "run_in": "MS2", "as_run": ["VASP strained the relaxed crystal, in MS2."], "in_general": "The cell is strained slightly along each independent direction, its atoms are relaxed, and the elastic constants are read from the stresses, in the ground state's own method and magnetic order. The moduli are Hill's means for a dense polycrystal at 0 K. They say how a perfect crystal gives at first, and nothing of when it yields or breaks. Our DFT code, VASP or ABINIT gives the forces and stresses, and our own scripts fit the constants to them. Outside our DFT code they also relax the atoms, and they correct VASP's stress for its cutoff."}, "notes": ["VASP strained the relaxed crystal, in MS2."], "values": {"bulk_modulus_in_GPa": 204, "shear_modulus_in_GPa": 95, "Young's_modulus_in_GPa": 248}, "structure": {"cell": {"a": 5.57}, "sites": [["Th", "4a", 0, 0, 0], ["O", "8c", 0.25, 0.25, 0.25]], "relaxed_in": "MS2", "starting_structure": "a measured one from the Crystallography Open Database"}, "notes_on_the_results": {"notes": ["Elastic constants in GPa (atoms relaxed under strains of about 1%): C₁₁ = 375, C₁₂ = 118, C₄₄ = 78.0.", "A polycrystal, by Hill's mean: bulk modulus 204 GPa, shear modulus 95.4 GPa, Young's modulus 248 GPa, Poisson's ratio 0.30."]}, "run_times": {"this_calculation": ["The learned potential PET-OMat, finite-difference Hessian to precondition DFT's relaxation, 2 runs (3 atoms): 7 s each on 4 vCPUs (AMD EPYC).", "VASP, MS2 relaxation in a fixed cell for the elastic constants, 2 runs (3 atoms, 432 k-points, 2 steps): 62 to 65 s each on 4 vCPUs (AMD EPYC).", "Together these used 9.4 vCPU-minutes."]}}